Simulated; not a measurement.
{"formula": "ErCuGe", "space_group": "P6_3mc", "property": "surface energy and work function", "of": {"face": "(1 0 -1 2)", "terminations": ["Cu, with Ge at 0.33 Å and 2 Er at 0.62 Å beneath it as cut", "Ge, with Cu at 0.33 Å and 2 Er at 0.56 Å beneath it as cut"]}, "method": {"name": "r²SCAN on a slab", "program": "our DFT code", "known_error": "In our r²SCAN tests, work functions were 0.2 eV too low on average and up to 0.7 (37 faces of 16 crystals), and five elements' mean surface energies within 21% of measurement; compounds' are untested."}, "notes": ["The surface stress is rough: in our test on one face of a metal, it went from 0.8 to 1.9 N/m with the mesh and the thickness.", "The cut breaks 14.0 Er–Cu (2.86 to 3.18 Å), 14.0 Er–Ge (2.90 to 3.12 Å), 4.7 Cu–Ge (2.47 Å) and 4.7 Er–Er (3.55 Å) bonds per nm², besides 4.7 Cu–Ge (3.09 Å) contacts, for the two new faces together.", "The slab's two sides differ, so its energy and stress are their means, and any pair of numbers is in the order of the terminations.", "The slab is bare and stoichiometric. A learned potential (PET-OMat) chose its cut and starting positions, from which r²SCAN relaxed it, with its middle held. A reconstruction may have been missed, and no other thickness was tried.", "The remaining notes are on the crystal's structure and ground state.", "Er is calculated as trivalent, with its 4f electrons held in the core, so their moment and levels are left out. Its PAW file is pslibrary's, regenerated with an added f projector that was set by agreement with VASP."], "structure": {"cell": {"a": 4.21, "c": 7.103}, "sites": [["Er", "2a", 0, 0, 0], ["Cu", "2b", "1/3", "2/3", 0.2109], ["Ge", "2b", "1/3", "2/3", 0.7762]], "relaxed_in": "r²SCAN", "starting_structure": "a calculated one from the Materials Project", "slab": {"atoms": 30, "thickness_A": 12.7, "surface_cell": {"a": 4.21, "b": 10.18, "gamma": 90.0}}}, "values": {"mean_surface_energy_J_per_m2": 1.4, "work_function_eV": [3.64, 4.14], "mean_tensile_surface_stress_averaged_over_directions_N_per_m": 0.9, "outer_atoms_move_out_from_slab_middle_A": [{"Cu": -0.52}, {"Ge": -0.06}]}, "ground_state": {"method": "r²SCAN", "program": "our DFT code", "energy_above_hull_meV_per_atom": 0, "magnetic_order_without_4f_moments": "none"}, "notes_on_the_results": {"notes": ["Another cut of this face gives 1.47 J/m², as the mean of its two sides."]}, "run_times": {"this_property": ["The learned potential PET-OMat, first guess at the structure, which DFT may not use (6 atoms): 10 s on 4 vCPUs (AMD EPYC).", "The learned potential PET-OMat, screening and relaxations of candidate slabs, 3 runs (at most 112 atoms): from 35 s (1 face) to 3.2 min (13 faces) on 16 vCPUs, summing to 4.7 min.", "Our DFT code, r²SCAN relaxation in a fixed cell, 2 runs (cell with vacuum): 3.3 min (30 atoms, 36 k-points, 10 steps) and 6.1 min (60 atoms, 20 k-points, 7 steps) on 16 vCPUs (AMD EPYC).", "Our DFT code, r²SCAN single point (30 atoms, 78 k-points, cell with vacuum): 5 s on one H100 GPU.", "Our DFT code, r²SCAN single point, 3 runs: from 20 s (6 atoms, 1,690 k-points) to 5.3 min (12 atoms, 1,092 k-points) on 4 vCPUs, summing to 6.4 min.", "Our DFT code, r²SCAN single point (60 atoms, 42 k-points, cell with vacuum): 4.2 min on 16 vCPUs (AMD EPYC).", "Our DFT code, r²SCAN relaxation in a fixed cell, 4 runs (cell with vacuum): from 15 s (12 atoms, 81 k-points, 4 steps) to 1.7 min (24 atoms, 54 k-points, 5 steps) on 16 vCPUs, summing to 3.4 min.", "Our DFT code, r²SCAN single point, 2 runs: 70 s (12 atoms, 169 k-points, cell with vacuum) and 98 s (6 atoms, 1,872 k-points) on 4 vCPUs (Intel Xeon).", "Our DFT code, r²SCAN single point, 4 runs: from 20 s (12 atoms, 1,040 k-points) to 1.7 min (24 atoms, 104 k-points, cell with vacuum) on 16 vCPUs, summing to 4.0 min.", "Together these used 7.5 vCPU-hours and 5 s of an H100.", "These runs were for 6 cuts of its faces together."]}}